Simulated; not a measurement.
{"formula": "Ti5Co6Zn", "space_group": "Immm", "property": "relaxed structure and formation energy", "method": {"name": "r²SCAN", "program": "dft", "known_error": "On magnetic metals in our tests, it missed measured formation enthalpies by 0.08 eV per atom and volumes by 2% on average. Its competing phases and elements may have used any of our builds. Put on one zero, their energies agreed within 0.13 meV per atom in nine of ten, but about one magnetic run in fifty ended in another state."}, "notes": ["A learned potential took the relaxation's first steps, and DFT finished it. No distortion of lower symmetry was looked for, except any that an order of spins or orbitals brings, so the crystal may be unstable against one.", "The hull is built from a list of measured and predicted phases of these elements, in the same method. Most of those were relaxed by a learned potential and then loosely by DFT, which in a few left the potential's cell as it was.", "In our tests the cohesive energies of 22 transition metals missed by 0.4 eV per atom on average, and a compound carries its elements' errors in proportion.", "The states at the Fermi level are averaged over about 0.1 eV.", "A label such as Ti1 counts that element's sites, in the structure's order.", "The formation energy is relative to ω-Ti (lower in r²SCAN than its usual form), ferromagnetic fcc Co (lower in r²SCAN than its usual form) and hcp Zn.", "Our list of phases has no other structure of this formula, so none was compared.", "r²SCAN puts the magnetic metals Cr, Fe and Co too low in energy beside many of their compounds, so one that has been made can seem unstable, most of all where that element is among its competing phases. In our tests, the formation energies of CoSb, Co₂P, Zr₂Co, HfCo₂, FeGe, FeSi and Cr₃Si lay about 0.1 to 0.2 eV per atom above measured ones, but those of Pt's alloys with Cr or Fe (CrPt₃, FePt, FePt₃ and Fe₃Pt) lay about as far below.", "r²SCAN can give a metal moments that are too large, or that the real one lacks, and can choose the wrong order."], "values": {"formation_energy_eV_per_atom": -0.376, "energy_above_hull_meV_per_atom": 2, "cohesive_energy_eV_per_atom": 4.81, "band_gap_eV": 0.0, "states_at_fermi_level_per_eV_per_atom": 0.33, "unenhanced_sommerfeld_coefficient_mJ_per_K2_per_mol_of_atoms": 0.78, "density_g_per_cm3": 7.03, "volume_Å3_per_atom": 12.96, "magnetic_order": "ferromagnetic", "kind_of_order_is_decided_in_this_method": true, "net_moment_μB_per_formula_unit": 4.0, "dimensions_of_bonding": 3, "is_polar": false, "nearest_neighbours_Å": {"Ti–Co": 2.52, "Co–Zn": 2.6}, "neighbours": {"Ti1": "8 Co (4 at 2.52 and 4 at 2.58 Å), 2 Zn at 2.97 Å and 4 Ti at 2.97 Å", "Ti2": "8 Co (2 at 2.53, 2 at 2.58 and 4 at 2.59 Å), 2 Zn at 2.89 Å and 4 Ti (2 at 2.97 and 2 at 3.01 Å)", "Ti3": "8 Co (2 at 2.52 and 6 at 2.54 Å) and 6 Ti (4 at 2.97 and 2 at 3.01 Å)", "Co1": "6 Ti (2 at 2.52, 2 at 2.53 and 2 at 2.54 Å), 2 Zn at 2.60 Å and 5 Co (1 at 2.82 and 4 at 2.99 Å)", "Co2": "7 Ti at 2.52 to 2.59 Å, 1 Zn at 2.62 Å and 6 Co at 2.89 to 3.03 Å", "Zn": "8 Co (4 at 2.60 and 4 at 2.62 Å) and 6 Ti (4 at 2.89 and 2 at 2.97 Å)"}, "lowest_mixture_of_other_formulas": [{"formula": "Ti3Co4Zn", "space_group": "R-3m", "share_of_atoms": 0.667, "formation_energy_eV_per_atom": -0.363, "structure_is_from": "Alexandria"}, {"formula": "TiCo", "space_group": "Pm-3m", "share_of_atoms": 0.333, "formation_energy_eV_per_atom": -0.408, "structure_is_from": "the Materials Project"}], "energy_above_that_mixture_meV_per_atom": 2}, "structure": {"cell": {"a": 4.18, "b": 5.931, "c": 12.545}, "sites": [["Ti", "2a", 0, 0, 0], ["Ti", "4i", 0, 0, 0.341], ["Ti", "4j", 0.5, 0, 0.1684], ["Co", "4h", 0, 0.2621, 0.5], ["Co", "8l", 0, 0.2443, 0.1706], ["Zn", "2d", 0.5, 0, 0.5]], "relaxed_in": "r²SCAN", "before_relaxation": {"source": "a calculated one from the Alexandria database", "space_group": "Immm", "cell": {"a": 4.175, "b": 5.936, "c": 12.534}, "sites": [["Ti", "2a", 0, 0, 0], ["Ti", "4i", 0, 0, 0.3417], ["Ti", "4j", 0.5, 0, 0.1688], ["Co", "4h", 0, 0.2641, 0.5], ["Co", "8l", 0, 0.2434, 0.171], ["Zn", "2d", 0.5, 0, 0.5]]}}, "notes_on_the_results": {"notes": ["The relaxed crystal is itself among the listed phases, one from Alexandria."]}, "run_times": {"relaxation_and_ground_state": ["The learned potential PET-OMat, first guess at the structure, which DFT may not use (12 atoms): 12 s on 4 vCPUs (AMD EPYC).", "r²SCAN single point (12 atoms, 64 k-points, spin-polarised): 40 s on 4 vCPUs (AMD EPYC).", "r²SCAN single point (12 atoms, 320 k-points, spin-polarised, light settings): 31 s on 16 vCPUs (AMD EPYC).", "r²SCAN relaxation, 4 runs (spin-polarised): from 20 s (12 atoms, 243 k-points, 6 steps) to 70 s (24 atoms, 135 k-points, 7 steps) on 16 vCPUs (AMD EPYC), summing to 3.1 min.", "r²SCAN single point (12 atoms, 320 k-points, light settings): 19 s on 4 vCPUs (AMD EPYC).", "r²SCAN single point, 23 runs (spin-polarised): from 11 s (12 atoms, 400 k-points, light settings) to 75 s (24 atoms, 200 k-points, light settings) on 16 vCPUs (AMD EPYC), summing to 12 min.", "r²SCAN single point with band energies (12 atoms, 560 k-points, bands at 235 k-points, spin-polarised): 32 s on 16 vCPUs (AMD EPYC).", "Together these used 4.5 vCPU-hours."]}}